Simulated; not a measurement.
{"formula": "SrPt3Ag2", "space_group": "P6/mmm", "property": "plasma frequency and Fermi velocity", "method": {"name": "r²SCAN", "program": "The DFT code and BoltzTraP2 26.3.1", "known_error": "In our tests on 28 metals, its plasma frequencies missed the measured ones by 13% in the median and were mostly too high, most of all in the magnets Fe and FeSn, at 1.7 and 2.6 times the measured."}, "notes": ["BoltzTraP2 interpolated the bands from 915 irreducible k-points. The sums over the Fermi surface are at 300 K, without spin–orbit coupling. The plasma frequency is Drude's, unscreened. All electrons are taken to have one mean free path λ, which isn't calculated. Correlations that make electrons heavier are left out."], "values": {"plasma_frequency_eV": 4.35, "rms_fermi_velocity_1e5_m_per_s": 6.74, "resistivity_times_mean_free_path_1e-16_ohm_m2": 18.7, "lowest_plasma_frequency_eV": 4.06, "highest_plasma_frequency_eV": 4.49, "resistivity_times_mean_free_path_along_best_axis_1e-16_ohm_m2": 17.2, "resistivity_times_mean_free_path_along_worst_axis_1e-16_ohm_m2": 22.5}, "structure": {"cell": {"a": 5.471, "c": 4.516}, "sites": [["Sr", "1a", 0, 0, 0], ["Pt", "3g", 0.5, 0, 0.5], ["Ag", "2c", "1/3", "2/3", 0]], "relaxed_in": "r²SCAN", "starting_structure": "a calculated one from the Open Quantum Materials Database"}, "ground_state": {"method": "r²SCAN", "program": "dft", "energy_above_hull_meV_per_atom": 54, "magnetic_order": "none"}, "notes_on_the_results": {"notes": ["The plasma frequency is 4.49 eV in the ab plane and 4.06 along c, with a root mean square of 4.35. On their own k-mesh, these sums have 0.31 states per eV and atom at the Fermi level.", "The resistivity times λ is 17.2 × 10⁻¹⁶ Ω m² in the ab plane and 22.5 along c, with a harmonic mean of 18.7."]}, "run_times": {"this_property": ["r²SCAN single point with band energies, 2 runs (6 atoms, 441 k-points): 11 s (bands at 72 k-points) and 11 s (bands at 152 k-points) on 4 vCPUs (AMD EPYC).", "r²SCAN single point with band energies, 5 runs (6 atoms, 441 k-points): from 6 s (bands at 363 k-points) to 13 s (bands at 320 k-points) on 16 vCPUs (AMD EPYC), summing to 48 s.", "BoltzTraP2, band interpolation and Boltzmann transport, 4 runs (6 atoms, 6 bands): from 11 s (72 irreducible k-points) to 20 s (915 irreducible k-points) on 4 vCPUs (AMD EPYC), summing to 55 s.", "Together these used 18 vCPU-minutes."]}}